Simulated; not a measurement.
{"material": "amorphous Ca₀.₉Sc₀.₁O₁.₀₅ on Si", "family": "amorphous insulators on silicon, germanium and other cubic channels", "design": {"channel": "Si", "host": "Ca", "guest": "Sc", "share": 0.1, "nitrogen": 0}, "what": "one periodic stack of amorphous Ca₀.₉Sc₀.₁O₁.₀₅ and Si(001), with two interfaces", "formula": "Ca54Sc6O79Si88", "method": "A stack is periodic, with two abrupt interfaces on Si(001), and has no native oxide, interlayer, hydrogen or fixed charge. The insulator has just enough extra anions to take the electrons of the faces' cut bonds. The insulator was melted and quenched between the faces by the learned potential PET-MAD, with every mass set to 25 u, under restraints that keep the channel whole, its back bonds free of anions, the anions apart and the film unpolarised. Then r²SCAN relaxed it for up to about eight steps at one k-point, with the channel's inner planes held, and lined up the two sides by the potentials at their atoms. The insulator's edges are medians over 6 cells of the glass alone, which PET-MAD quenched and r²SCAN relaxed. They are from PBE0 with 1/ε∞ of exact exchange, in one snapshot of PET-MAD's zero-point and 300 K vibrations. The channel's edges are HSE06's at r²SCAN's lattice, with the valence edge raised as spin–orbit coupling raises r²SCAN's. The code is our DFT code, but for the channel's lattice and spin–orbit shift and the glass's ε∞, which are VASP's.", "check_against_measurements": {"summary": "This method failed its check, against internal photoemission from one group on 12 channels and photoemission from seven groups on silicon. Between channels, a change in the insulator's conduction edge over the channel's valence edge was 0.68 eV off (root mean square), where 0.5 was allowed and predicting no change gives 0.70. A change of insulator was 0.69 eV off for electrons, against 0.64, and 0.87 for holes, against 0.92. Without silica, both were about twice as far off as predicting no change. Against internal photoemission, the conduction edges of insulators other than silica lay 0.5 eV too low on silicon, on average, and 0.5 eV too high on germanium. Barriers for holes were 0.7 eV too high on average, and Al₂O₃'s and HfO₂'s on silicon 0.9 to 2.3 eV too high. Nine of the alloy channels weren't compared, SiGe among them. The channel's gap, which the barrier for electrons subtracts, is unchecked, as are the density, the permittivity and the bonds.", "properties": {}}, "caveats": ["The potential feels no long-range field, and it sets where the ions near the interface end up, and so the interface's dipole. Melting eight pairs again in r²SCAN moved their mean barriers by up to 0.7 eV, and the standard errors leave that out.", "A stack has a gap if r²SCAN gives it over 0.3 eV at its one k-point. The others are averaged in, and the mean is unsound if they are the majority.", "By our own rule, a cell is partly crystallised if its cations' strongest Bragg peak is over half a perfect crystal's. Glassy ones have 0.15 to 0.4 of it, and some lie between.", "The hybrid's gaps of these glasses can miss those of real films by about 2 eV either way. Silica's is 9.9 eV against a measured 8.9 (Afanas'ev and Stesmans, 2000)."], "this_stack": {"electron_barrier_ev": 1.213, "hole_barrier_ev": 2.642, "r2scan_gap_at_one_k_point_ev": 1.035}, "mean_of_all_stacks": {"electron_barrier_ev": 1.365, "hole_barrier_ev": 2.49, "percent_with_a_gap": 90.0}, "partly_crystallised": false, "strongest_bragg_peak_of_the_cations": 0.228, "mean_atom_of_the_channel_faces": {"bonds_to_insulator_anions": 2.062, "bonds_to_insulator_cations": 0.0, "bonds_along_the_face": 0.0, "share_with_under_four_bonds": 0.0}, "largest_force_left_ev_angstrom": 0.087, "quench_ps": 13.8, "structure_from_learned_potential": {"lattice_angstrom": [[10.88, 0.0, 0.0], [0.0, 10.88, 0.0], [0.0, 0.0, 35.612]], "sites_fractional": [["Si", 0.0184, 0.0394, 0.3845], ["Si", 0.2445, 0.2325, 0.3802], ["Si", 0.9921, 0.4716, 0.3829], ["Si", 0.2739, 0.7751, 0.3833], ["Si", 0.484, 0.9875, 0.377], ["Si", 0.7706, 0.2697, 0.3759], ["Si", 0.5251, 0.53, 0.3833], ["Si", 0.731, 0.7409, 0.385], ["Si", 0.134, 0.3759, 0.3426], ["Si", 0.3747, 0.1244, 0.34], ["Si", 0.1213, 0.8803, 0.3483], ["Si", 0.3789, 0.6317, 0.3446], ["Si", 0.6217, 0.3821, 0.3435], ["Si", 0.8806, 0.1271, 0.3406], ["Si", 0.6291, 0.8742, 0.3429], ["Si", 0.8815, 0.6296, 0.3492], ["Si", 0.0055, 0.2542, 0.304], ["Si", 0.2448, 0.9969, 0.3054], ["Si", 0.0009, 0.7524, 0.3083], ["Si", 0.2553, 0.5047, 0.3058], ["Si", 0.5015, 0.2534, 0.305], ["Si", 0.7517, 0.0005, 0.305], ["Si", 0.502, 0.7519, 0.3048], ["Si", 0.7555, 0.5062, 0.307], ["Si", 0.125, 0.125, 0.2673], ["Si", 0.375, 0.375, 0.2673], ["Si", 0.125, 0.625, 0.2673], ["Si", 0.375, 0.875, 0.2673], ["Si", 0.625, 0.125, 0.2673], ["Si", 0.875, 0.375, 0.2673], ["Si", 0.625, 0.625, 0.2673], ["Si", 0.875, 0.875, 0.2673], ["Si", 0.0, 0.0, 0.2291], ["Si", 0.25, 0.25, 0.2291], ["Si", 0.0, 0.5, 0.2291], ["Si", 0.25, 0.75, 0.2291], ["Si", 0.5, 0.0, 0.2291], ["Si", 0.75, 0.25, 0.2291], ["Si", 0.5, 0.5, 0.2291], ["Si", 0.75, 0.75, 0.2291], ["Si", 0.125, 0.375, 0.1909], ["Si", 0.375, 0.125, 0.1909], ["Si", 0.125, 0.875, 0.1909], ["Si", 0.375, 0.625, 0.1909], ["Si", 0.625, 0.375, 0.1909], ["Si", 0.875, 0.125, 0.1909], ["Si", 0.625, 0.875, 0.1909], ["Si", 0.875, 0.625, 0.1909], ["Si", 0.0, 0.25, 0.1528], ["Si", 0.25, 0.0, 0.1528], ["Si", 0.0, 0.75, 0.1528], ["Si", 0.25, 0.5, 0.1528], ["Si", 0.5, 0.25, 0.1528], ["Si", 0.75, 0.0, 0.1528], ["Si", 0.5, 0.75, 0.1528], ["Si", 0.75, 0.5, 0.1528], ["Si", 0.125, 0.125, 0.1146], ["Si", 0.375, 0.375, 0.1146], ["Si", 0.125, 0.625, 0.1146], ["Si", 0.375, 0.875, 0.1146], ["Si", 0.625, 0.125, 0.1146], ["Si", 0.875, 0.375, 0.1146], ["Si", 0.625, 0.625, 0.1146], ["Si", 0.875, 0.875, 0.1146], ["Si", 0.9992, 0.0033, 0.0754], ["Si", 0.2478, 0.253, 0.0749], ["Si", 0.0091, 0.4938, 0.0757], ["Si", 0.2504, 0.7512, 0.0742], ["Si", 0.4985, 0.0021, 0.0762], ["Si", 0.7536, 0.2489, 0.0746], ["Si", 0.5036, 0.4984, 0.0762], ["Si", 0.7511, 0.7484, 0.0772], ["Si", 0.1236, 0.3681, 0.0332], ["Si", 0.3815, 0.1329, 0.0372], ["Si", 0.1266, 0.8839, 0.036], ["Si", 0.3796, 0.6209, 0.0372], ["Si", 0.6309, 0.3769, 0.0364], ["Si", 0.8831, 0.1324, 0.034], ["Si", 0.6226, 0.8727, 0.0394], ["Si", 0.8817, 0.6228, 0.0405], ["Si", 0.0167, 0.1937, 0.98], ["Si", 0.2398, 0.0285, 0.9983], ["Si", 0.9802, 0.7678, 0.0017], ["Si", 0.2814, 0.4756, 0.9977], ["Si", 0.4922, 0.2732, 0.9965], ["Si", 0.7693, 0.9748, 0.0024], ["Si", 0.5254, 0.7242, 0.9995], ["Si", 0.7437, 0.521, 1.0], ["O", 0.9995, 0.3009, 0.9479], ["Ca", 0.1491, 0.7611, 0.6878], ["O", 0.0489, 0.461, 0.4246], ["Ca", 0.5309, 0.2716, 0.4299], ["O", 0.1359, 0.8738, 0.8048], ["Ca", 0.2027, 0.4862, 0.7385], ["O", 0.3123, 0.2743, 0.4186], ["Ca", 0.9841, 0.3638, 0.554], ["O", 0.9354, 0.7823, 0.7236], ["Sc", 0.8081, 0.1444, 0.7604], ["O", 0.8231, 0.8619, 0.8027], ["Ca", 0.3189, 0.8318, 0.7622], ["Ca", 0.728, 0.2324, 0.5265], ["O", 0.3734, 0.8906, 0.392], ["Ca", 0.1182, 0.1428, 0.5211], ["Ca", 0.252, 0.9738, 0.8478], ["Ca", 0.7873, 0.6685, 0.8312], ["O", 0.5013, 0.4307, 0.7266], ["O", 0.3005, 0.9616, 0.9622], ["Ca", 0.9463, 0.2637, 0.4434], ["O", 0.8466, 0.4261, 0.6546], ["O", 0.2329, 0.5446, 0.9599], ["Ca", 0.3796, 0.2924, 0.7036], ["O", 0.4694, 0.2216, 0.5712], ["Ca", 0.377, 0.294, 0.521], ["Ca", 0.5111, 0.627, 0.7453], ["O", 0.8616, 0.8579, 0.9914], ["Ca", 0.0629, 0.762, 0.5894], ["Ca", 0.9632, 0.9798, 0.702], ["O", 0.3049, 0.4002, 0.6503], ["O", 0.8045, 0.4952, 0.9591], ["O", 0.0093, 0.8826, 0.6456], ["Ca", 0.5598, 0.4018, 0.5938], ["O", 0.1658, 0.6814, 0.7522], ["O", 0.7534, 0.811, 0.4239], ["Ca", 0.288, 0.9488, 0.5676], ["O", 0.3864, 0.6623, 0.799], ["O", 0.7385, 0.2232, 0.4183], ["O", 0.4628, 0.3931, 0.8215], ["O", 0.2612, 0.7487, 0.55], ["Ca", 0.5622, 0.7631, 0.6722], ["O", 0.0873, 0.9362, 0.8941], ["Ca", 0.0199, 0.501, 0.9616], ["O", 0.0151, 0.2748, 0.6115], ["O", 0.6267, 0.9593, 0.6533], ["O", 0.8043, 0.7883, 0.8843], ["O", 0.4482, 0.8676, 0.4792], ["Ca", 0.9452, 0.2982, 0.7001], ["Ca", 0.1893, 0.8101, 0.9319], ["Ca", 0.4836, 0.7061, 0.5663], ["Sc", 0.6707, 0.115, 0.6834], ["Sc", 0.3471, 0.5809, 0.6478], ["Ca", 0.7349, 0.8163, 0.7457], ["O", 0.4912, 0.9177, 0.5693], ["Ca", 0.7275, 0.999, 0.843], ["O", 0.6902, 0.6419, 0.7036], ["Ca", 0.3268, 0.2469, 0.8123], ["O", 0.9918, 0.6609, 0.819], ["Ca", 0.6423, 0.7975, 0.4808], ["O", 0.3102, 0.0901, 0.5045], ["O", 0.074, 0.9938, 0.5613], ["O", 0.05, 0.4811, 0.6995], ["Ca", 0.2866, 0.261, 0.6032], ["O", 0.8391, 0.0879, 0.8855], ["O", 0.0136, 0.5587, 0.5702], ["O", 0.9531, 0.0824, 0.9567], ["O", 0.3586, 0.0333, 0.7942], ["Ca", 0.0658, 0.0709, 0.6209], ["Sc", 0.0237, 0.7641, 0.7733], ["O", 0.5279, 0.0564, 0.4156], ["O", 0.3912, 0.3792, 0.9826], ["O", 0.7104, 0.9945, 0.4961], ["Ca", 0.8863, 0.6069, 0.6917], ["O", 0.1832, 0.6456, 0.6326], ["O", 0.4915, 0.7696, 0.9569], ["O", 0.2501, 0.2863, 0.7533], ["Ca", 0.5127, 0.0241, 0.5179], ["O", 0.6304, 0.6314, 0.3936], ["Ca", 0.0465, 0.1442, 0.894], ["O", 0.2372, 0.715, 0.4227], ["Ca", 0.3448, 0.0125, 0.4483], ["O", 0.8632, 0.124, 0.6603], ["Ca", 0.5191, 0.5067, 0.4957], ["O", 0.7123, 0.9999, 0.9603], ["Ca", 0.6116, 0.36, 0.7778], ["Ca", 0.5046, 0.992, 0.9641], ["Ca", 0.3988, 0.6077, 0.9199], ["Ca", 0.977, 0.8544, 0.849], ["Sc", 0.8194, 0.2673, 0.6198], ["Ca", 0.2895, 0.7422, 0.4868], ["Ca", 0.8923, 0.9174, 0.9269], ["O", 0.2782, 0.0662, 0.6248], ["Ca", 0.7727, 0.1902, 0.9376], ["Ca", 0.8661, 0.9727, 0.5404], ["O", 0.5561, 0.2027, 0.9616], ["O", 0.5615, 0.2961, 0.4899], ["Sc", 0.5041, 0.5633, 0.8308], ["O", 0.3088, 0.5402, 0.4876], ["O", 0.5681, 0.5994, 0.883], ["O", 0.6471, 0.5698, 0.7953], ["O", 0.7717, 0.1034, 0.5812], ["Ca", 0.1688, 0.0917, 0.7648], ["O", 0.7673, 0.3801, 0.5711], ["O", 0.161, 0.1487, 0.9838], ["Ca", 0.2597, 0.4945, 0.4312], ["O", 0.7477, 0.0153, 0.7271], ["Ca", 0.532, 0.0348, 0.761], ["O", 0.4932, 0.1228, 0.7045], ["O", 0.1337, 0.1369, 0.3941], ["O", 0.6377, 0.6263, 0.9885], ["O", 0.1787, 0.1601, 0.8462], ["O", 0.2008, 0.9497, 0.7154], ["Ca", 0.8056, 0.6088, 0.5626], ["Ca", 0.8138, 0.9321, 0.6239], ["O", 0.5146, 0.6126, 0.6248], ["O", 0.9815, 0.1405, 0.743], ["Ca", 0.5644, 0.078, 0.6032], ["Ca", 0.6994, 0.6671, 0.9241], ["O", 0.9316, 0.2305, 0.5038], ["O", 0.4786, 0.4777, 0.4231], ["O", 0.6738, 0.1437, 0.7988], ["O", 0.9502, 0.0405, 0.4247], ["Ca", 0.7443, 0.0186, 0.4348], ["O", 0.4313, 0.4875, 0.5539], ["O", 0.8798, 0.3692, 0.3858], ["O", 0.6398, 0.6489, 0.5224], ["O", 0.1887, 0.3184, 0.5474], ["Ca", 0.2302, 0.5374, 0.5478], ["Ca", 0.3616, 0.9886, 0.6779], ["Ca", 0.2053, 0.6625, 0.8288], ["O", 0.5243, 0.8422, 0.7382], ["Ca", 0.6592, 0.4288, 0.6855], ["O", 0.2757, 0.7126, 0.8842], ["O", 0.7513, 0.2836, 0.7283], ["O", 0.0188, 0.7209, 0.9599], ["Ca", 0.0672, 0.4666, 0.635], ["O", 0.8537, 0.8037, 0.5756], ["O", 0.3638, 0.6953, 0.6911], ["O", 0.639, 0.2571, 0.6435]]}, "structure_after_r2scan": {"lattice_angstrom": [[10.88, 0.0, 0.0], [0.0, 10.88, 0.0], [0.0, 0.0, 35.612]], "sites_fractional": [["Si", 0.0141, 0.0335, 0.3855], ["Si", 0.2388, 0.2254, 0.3811], ["Si", 0.9869, 0.4648, 0.3839], ["Si", 0.2685, 0.7657, 0.3826], ["Si", 0.4828, 0.9793, 0.3774], ["Si", 0.7657, 0.2638, 0.3771], ["Si", 0.5245, 0.5211, 0.3853], ["Si", 0.7283, 0.733, 0.3853], ["Si", 0.1295, 0.3705, 0.3433], ["Si", 0.3741, 0.1212, 0.3411], ["Si", 0.1181, 0.876, 0.3485], ["Si", 0.3772, 0.6222, 0.3455], ["Si", 0.621, 0.3787, 0.344], ["Si", 0.8782, 0.124, 0.3414], ["Si", 0.6293, 0.8691, 0.3432], ["Si", 0.8793, 0.6238, 0.3498], ["Si", 0.0022, 0.2508, 0.3042], ["Si", 0.2434, 0.995, 0.3058], ["Si", 0.998, 0.7492, 0.3082], ["Si", 0.2518, 0.5, 0.306], ["Si", 0.4994, 0.2513, 0.3053], ["Si", 0.7501, 0.998, 0.3052], ["Si", 0.499, 0.748, 0.3054], ["Si", 0.754, 0.5034, 0.3071], ["Si", 0.125, 0.125, 0.2673], ["Si", 0.375, 0.375, 0.2673], ["Si", 0.125, 0.625, 0.2673], ["Si", 0.375, 0.875, 0.2673], ["Si", 0.625, 0.125, 0.2673], ["Si", 0.875, 0.375, 0.2673], ["Si", 0.625, 0.625, 0.2673], ["Si", 0.875, 0.875, 0.2673], ["Si", 0.0, 0.0, 0.2291], ["Si", 0.25, 0.25, 0.2291], ["Si", 0.0, 0.5, 0.2291], ["Si", 0.25, 0.75, 0.2291], ["Si", 0.5, 0.0, 0.2291], ["Si", 0.75, 0.25, 0.2291], ["Si", 0.5, 0.5, 0.2291], ["Si", 0.75, 0.75, 0.2291], ["Si", 0.125, 0.375, 0.1909], ["Si", 0.375, 0.125, 0.1909], ["Si", 0.125, 0.875, 0.1909], ["Si", 0.375, 0.625, 0.1909], ["Si", 0.625, 0.375, 0.1909], ["Si", 0.875, 0.125, 0.1909], ["Si", 0.625, 0.875, 0.1909], ["Si", 0.875, 0.625, 0.1909], ["Si", 0.0, 0.25, 0.1528], ["Si", 0.25, 0.0, 0.1528], ["Si", 0.0, 0.75, 0.1528], ["Si", 0.25, 0.5, 0.1528], ["Si", 0.5, 0.25, 0.1528], ["Si", 0.75, 0.0, 0.1528], ["Si", 0.5, 0.75, 0.1528], ["Si", 0.75, 0.5, 0.1528], ["Si", 0.125, 0.125, 0.1146], ["Si", 0.375, 0.375, 0.1146], ["Si", 0.125, 0.625, 0.1146], ["Si", 0.375, 0.875, 0.1146], ["Si", 0.625, 0.125, 0.1146], ["Si", 0.875, 0.375, 0.1146], ["Si", 0.625, 0.625, 0.1146], ["Si", 0.875, 0.875, 0.1146], ["Si", 0.9976, 0.0033, 0.0755], ["Si", 0.2454, 0.2543, 0.0753], ["Si", 0.0093, 0.4937, 0.0766], ["Si", 0.2488, 0.7515, 0.0747], ["Si", 0.4955, 0.0035, 0.0767], ["Si", 0.7529, 0.2489, 0.0747], ["Si", 0.5015, 0.4993, 0.0763], ["Si", 0.7487, 0.7489, 0.0778], ["Si", 0.1179, 0.367, 0.0342], ["Si", 0.3745, 0.1302, 0.0376], ["Si", 0.122, 0.8798, 0.0364], ["Si", 0.3732, 0.6198, 0.0376], ["Si", 0.6254, 0.3734, 0.0372], ["Si", 0.8785, 0.1289, 0.0342], ["Si", 0.6152, 0.8706, 0.0408], ["Si", 0.8765, 0.6185, 0.0424], ["Si", 0.003, 0.1818, 0.9796], ["Si", 0.2311, 0.0258, 0.9987], ["Si", 0.9711, 0.7631, 0.0037], ["Si", 0.2733, 0.4741, 0.9992], ["Si", 0.4845, 0.2708, 0.9975], ["Si", 0.7612, 0.972, 0.0048], ["Si", 0.5182, 0.7235, 0.0011], ["Si", 0.7369, 0.5189, 0.0019], ["O", 0.9762, 0.2945, 0.9505], ["Ca", 0.11, 0.6656, 0.694], ["O", 0.0456, 0.4596, 0.4255], ["Ca", 0.5183, 0.2499, 0.4301], ["O", 0.1099, 0.8205, 0.8079], ["Ca", 0.1943, 0.4305, 0.7419], ["O", 0.3042, 0.2727, 0.4192], ["Ca", 0.9624, 0.3027, 0.5572], ["O", 0.9059, 0.7051, 0.728], ["Sc", 0.7905, 0.0832, 0.7607], ["O", 0.804, 0.8076, 0.804], ["Ca", 0.2907, 0.7606, 0.7643], ["Ca", 0.7061, 0.1843, 0.5273], ["O", 0.3732, 0.8779, 0.3887], ["Ca", 0.0928, 0.0933, 0.5146], ["Ca", 0.2332, 0.9159, 0.8499], ["Ca", 0.7548, 0.6301, 0.8376], ["O", 0.4953, 0.3436, 0.736], ["O", 0.2908, 0.9587, 0.9622], ["Ca", 0.9356, 0.2526, 0.4443], ["O", 0.8222, 0.3565, 0.6614], ["O", 0.2224, 0.5405, 0.9609], ["Ca", 0.3681, 0.2268, 0.7056], ["O", 0.4407, 0.1589, 0.5732], ["Ca", 0.3582, 0.2361, 0.5222], ["Ca", 0.4864, 0.5476, 0.7486], ["O", 0.8554, 0.8567, 0.9942], ["Ca", 0.0461, 0.6976, 0.5918], ["Ca", 0.9483, 0.9035, 0.7033], ["O", 0.3395, 0.3275, 0.6471], ["O", 0.7921, 0.4951, 0.9602], ["O", 0.9879, 0.819, 0.6458], ["Ca", 0.5183, 0.3374, 0.5993], ["O", 0.1276, 0.6099, 0.7634], ["O", 0.7548, 0.8006, 0.4247], ["Ca", 0.2585, 0.9057, 0.567], ["O", 0.3588, 0.584, 0.8031], ["O", 0.729, 0.2103, 0.4186], ["O", 0.4595, 0.3256, 0.8289], ["O", 0.2324, 0.7001, 0.5529], ["Ca", 0.5389, 0.697, 0.6764], ["O", 0.0624, 0.9101, 0.8959], ["Ca", 0.0072, 0.4927, 0.9632], ["O", 0.9959, 0.222, 0.6168], ["O", 0.6097, 0.8837, 0.653], ["O", 0.7739, 0.7745, 0.8867], ["O", 0.4381, 0.8167, 0.4801], ["Ca", 0.9413, 0.225, 0.7001], ["Ca", 0.1726, 0.803, 0.9357], ["Ca", 0.4549, 0.6574, 0.5687], ["Sc", 0.6456, 0.0332, 0.6826], ["Sc", 0.3201, 0.5098, 0.6509], ["Ca", 0.707, 0.7512, 0.7482], ["O", 0.4612, 0.8661, 0.5708], ["Ca", 0.7108, 0.9564, 0.846], ["O", 0.6587, 0.5683, 0.7085], ["Ca", 0.3184, 0.189, 0.8111], ["O", 0.9615, 0.6146, 0.8288], ["Ca", 0.6297, 0.75, 0.4771], ["O", 0.2887, 0.0325, 0.5045], ["O", 0.0473, 0.9551, 0.5579], ["O", 0.0391, 0.4264, 0.7012], ["Ca", 0.2501, 0.2029, 0.6043], ["O", 0.8201, 0.0665, 0.8852], ["O", 0.9875, 0.4994, 0.572], ["O", 0.9479, 0.0702, 0.9542], ["O", 0.341, 0.9663, 0.7958], ["Ca", 0.0286, 0.0123, 0.6192], ["Sc", 0.9889, 0.7091, 0.7799], ["O", 0.5191, 0.0349, 0.4188], ["O", 0.3829, 0.3768, 0.9845], ["O", 0.6922, 0.9544, 0.498], ["Ca", 0.8527, 0.5049, 0.7138], ["O", 0.157, 0.576, 0.6356], ["O", 0.4858, 0.7636, 0.9575], ["O", 0.2302, 0.2209, 0.7531], ["Ca", 0.4937, 0.9684, 0.5191], ["O", 0.6252, 0.6271, 0.3968], ["Ca", 0.0292, 0.1115, 0.89], ["O", 0.2341, 0.7211, 0.4246], ["Ca", 0.3378, 0.9563, 0.4481], ["O", 0.8412, 0.0559, 0.663], ["Ca", 0.4949, 0.4651, 0.498], ["O", 0.7027, 0.9978, 0.9629], ["Ca", 0.6125, 0.2984, 0.786], ["Ca", 0.4951, 0.9926, 0.9656], ["Ca", 0.3805, 0.6089, 0.9203], ["Ca", 0.9569, 0.8098, 0.8535], ["Sc", 0.7919, 0.2038, 0.6227], ["Ca", 0.2662, 0.7089, 0.4896], ["Ca", 0.8714, 0.9036, 0.9289], ["O", 0.2365, 0.0092, 0.6262], ["Ca", 0.7635, 0.1809, 0.9366], ["Ca", 0.8435, 0.9165, 0.5411], ["O", 0.5473, 0.2013, 0.9622], ["O", 0.5413, 0.255, 0.4915], ["Sc", 0.4863, 0.5009, 0.8348], ["O", 0.2895, 0.5104, 0.4881], ["O", 0.5487, 0.5732, 0.8842], ["O", 0.6302, 0.5171, 0.8001], ["O", 0.7546, 0.0442, 0.5844], ["Ca", 0.1438, 0.0287, 0.7711], ["O", 0.7435, 0.3197, 0.5764], ["O", 0.1492, 0.1439, 0.9848], ["Ca", 0.2564, 0.4821, 0.4292], ["O", 0.7158, 0.9526, 0.7294], ["Ca", 0.5093, 0.9677, 0.7608], ["O", 0.4654, 0.0465, 0.7033], ["O", 0.1294, 0.1299, 0.3957], ["O", 0.6315, 0.6257, 0.992], ["O", 0.1575, 0.1061, 0.8406], ["O", 0.1695, 0.8642, 0.7185], ["Ca", 0.7815, 0.5545, 0.5608], ["Ca", 0.7942, 0.8601, 0.6245], ["O", 0.4741, 0.5775, 0.6284], ["O", 0.9629, 0.0646, 0.744], ["Ca", 0.5428, 0.0169, 0.6044], ["Ca", 0.6747, 0.6516, 0.9268], ["O", 0.906, 0.1982, 0.5031], ["O", 0.4786, 0.464, 0.4248], ["O", 0.6547, 0.0837, 0.7991], ["O", 0.946, 0.032, 0.426], ["Ca", 0.7382, 0.0029, 0.4381], ["O", 0.4068, 0.4328, 0.5557], ["O", 0.8727, 0.3644, 0.3895], ["O", 0.6198, 0.6065, 0.5226], ["O", 0.165, 0.2623, 0.5462], ["Ca", 0.2071, 0.4835, 0.5465], ["Ca", 0.3118, 0.9299, 0.6786], ["Ca", 0.1779, 0.6128, 0.8324], ["O", 0.4933, 0.7686, 0.7391], ["Ca", 0.6386, 0.3497, 0.6909], ["O", 0.2536, 0.7111, 0.8842], ["O", 0.7622, 0.2465, 0.7367], ["O", 0.0052, 0.713, 0.9619], ["Ca", 0.0085, 0.4227, 0.6363], ["O", 0.8378, 0.7441, 0.5751], ["O", 0.3187, 0.5721, 0.7035], ["O", 0.618, 0.1861, 0.6469]]}, "definitions": "The barrier for holes is the channel's valence edge less the insulator's, and that for electrons is the insulator's conduction edge less the channel's. By our own rule, the glass's valence edge passes over one filled level for every 20 anions, which in oxides usually puts it 0.2 to 0.7 eV under the highest, and with nitrogen can put it further. Its conduction edge passes over up to as many empty levels that are spread over fewer than ten atoms.", "run_times": ["r²SCAN and HSE06 on the channel's crystal in our DFT code (8 atoms): 26 s on 16 vCPUs (Intel Xeon).", "melt, quench and vibrations of the glass with PET-MAD, 6 runs (115 atoms): 2,684 to 2,909 s each on 4 vCPUs (AMD EPYC).", "r²SCAN relaxation of the glass in our DFT code, 6 runs (115 atoms): 146 to 559 s each on 16 vCPUs (AMD EPYC, Intel Xeon).", "levels of the glass in our DFT code, once with HSE06 and twice with dielectric-dependent PBE0, 6 runs (115 atoms): 338 to 557 s each on 16 vCPUs (AMD EPYC, Intel Xeon).", "melt and quench of the insulator on the channel with PET-MAD, 10 runs (227 atoms): 669 to 2,847 s each on 16 vCPUs (AMD EPYC, Intel Xeon).", "r²SCAN relaxation of the stack in our DFT code, 10 runs (227 atoms): 162 to 442 s each on 16 vCPUs (AMD EPYC, Intel Xeon)."]}